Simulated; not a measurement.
{"step": "Al(N(CH3)2)F2* → Al(N(CH3)2)F* + F*", "face": "NiAl(100)", "about": "Part of a network of reactions for the thermal atomic layer deposition of NiAl on itself. The slab was cut from the crystal at rev-vdW-DF2's lattice (a = 2.881 Å), and is 8.6 Å thick, with its lowest 57% of atoms held and Al outermost. In rev-vdW-DF2 its surface energy is 26% above that of the lowest face that was tried, (110), at chemical potentials midway between those of the film's equilibria with its two neighbouring solids. In rev-vdW-DF2's tests of this slab with Cl, CO and an adatom, a finer k-mesh than the energies' moved an energy of adsorption by up to 0.02 eV (1.4%), a wider cell (where the site was the same) by 0.007 eV (0.4%), and more held layers by 0.03 eV (1.9%), where the percentages are of those energies' mean size.", "method": "Plane-wave PAW DFT in our DFT code. rev-vdW-DF2 made the structures and vibrations, from starts that learned potentials proposed, and r²SCAN+rVV10, optB88-vdW and RPBE are single points on those structures. optB88-vdW is close kin to rev-vdW-DF2, so their agreement shows little, and RPBE has no dispersion, so it binds large fragments too weakly. A star marks what is adsorbed. Each fragment is alone in its cell on a clean face, where a film that grows is crowded and rough. Energies are electronic, with no zero-point energy unless they say so. The slab is Al48Ni36, with its lowest 48 atoms held, in a cell of 1.00 nm² by 25 Å, with a dipole correction. Its k-mesh is 2×2 shifted for structures and 3×3 shifted for energies, which are extrapolated from a Gaussian smearing of 0.2 eV. Each energy had a search for lower electronic states. rev-vdW-DF2's also tested for a magnet, and the other methods have spin only where it found one. Wavenumbers are with the slab held still, so by the reduced mass the stretch of a bond to one of its atoms is too low, by up to about half where that atom is much the lighter. Reactants and products are each at their lowest found, and apart, from runs that aren't among those timed here. Free molecules and solids were relaxed in rev-vdW-DF2 too, in cells and meshes of their own, and each method has one cutoff for them and the slab. Atoms count as bonded within 1.22 times the sum of their covalent radii plus 0.1 Å, and hollows of different stacking aren't told apart.", "search": "The learned potential PET-MAD began 18 scans and 40 guesses with the bonds half made, and refined the lowest, which it also tried at 24 other places. Another learned potential climbed from 32 copies of the lowest tops. DFT tried 3 of the lowest paths, and a lower one may exist. Moves between sites and conformers are taken to be faster than the step. One calculator jumped between all these structures, which is the likely cause of any warning on its trajectory's energy.", "known_errors": ["Against 15 barriers of small molecules on Ru, Rh, Ir and NiAl, derived from measurements (three are those of functionals that match molecular beams, one of them RPBE), the mean absolute error was 0.41 eV (46% of the mean size) in rev-vdW-DF2, 0.50 (55%) in r²SCAN+rVV10, 0.35 (39%) in optB88-vdW and 0.16 (18%) in RPBE. On average rev-vdW-DF2 put the 7 from the gas 0.56 eV (77%) too low, the 5 splittings on the surface 0.29 eV (31%) too low and the 3 recombinations 0.28 eV (22%) too high. In rev-vdW-DF2, 29 differences between them of over 0.2 eV (0.87 on average) were 58% off, and 86% had the right sign. So rev-vdW-DF2 missed our pass mark (0.2 eV and 25%, with differences under 50% off and 85% right in sign). RPBE met it. Trends between faces are barely tested. No measured case had a halogen, a precursor or a large ligand, or was on Mo or a silicide.", "In all 26 whole reactions that were checked against tabulated enthalpies (of metal halides, carbonyls and RuO₄), all four methods put the way from the gaseous precursor to the film too far uphill, by a mean 1.6 to 1.9 eV a molecule (47% to 57% of the mean size). Their spread doesn't show this error, and how it's shared among the steps is unknown.", "A random 162 steps were searched again on PET-MAD alone, about three times as hard and from another seed. In rev-vdW-DF2 its top was over 0.1 eV lower (about 14% of a typical barrier) in 24, and that much higher in 11. Only 10 of the lower ones were converged saddles that lead to the products, and those were at most 0.5 eV lower.", "As a test of the program alone, VASP made r²SCAN+rVV10 single points on the same structures for 1099 steps of smaller fragments without spin. Its barriers differed from our DFT code's by a mean 0.004 eV (0.6% of their mean size), and by at most 0.03."], "outcome": "The top is a saddle that was converged on DFT's forces, with a negative curvature along its mode. DFT relaxations from its two sides gave the structures before and after it. Those could stop at 0.05 eV/Å, so either may be a shelf and no true minimum.", "top_above_the_reactants_eV": {"rev-vdW-DF2": 0.47, "r²SCAN+rVV10": 0.57, "optB88-vdW": 0.47, "RPBE": 0.42, "range": "0.15 eV, 31% of their mean size (0.10 eV without RPBE)"}, "top_above_the_free_molecule_eV": {"rev-vdW-DF2": -2.61, "r²SCAN+rVV10": -2.81, "optB88-vdW": -2.71, "RPBE": -1.6, "range": "1.21 eV, 50% of their mean size (0.20 eV without RPBE)", "signs": "agree"}, "reaction_energy_eV": {"rev-vdW-DF2": 0.06, "r²SCAN+rVV10": 0.1, "optB88-vdW": 0.09, "RPBE": -0.08, "range": "0.18 eV, of values near zero (0.04 eV without RPBE)", "signs": "differ, but only by RPBE's"}, "rates": {"about": "By transition-state theory, at kT/h over the highest in free energy of the top and the two sides, with no tunnelling, diffusion or count of equivalent paths. Where two fragments meet, a constant is per site, and is to be multiplied by both coverages. The adsorbate's atoms vibrate harmonically on a rigid slab, with imaginary modes and those under 50 cm⁻¹ raised to that, which understates the entropy of what is loosely bound.", "°C": [200, 300, 400], "forward": {"rev-vdW-DF2_zero_point_change_to_the_top_eV": -0.02, "rev-vdW-DF2_prefactor_over_the_top_at_300_°C_per_s": "8.0e+12", "log10_rate_constant_per_s": {"rev-vdW-DF2": [8.1, 9.0, 9.6], "r²SCAN+rVV10": [7.0, 8.1, 8.8], "optB88-vdW": [8.1, 8.9, 9.6], "RPBE": [8.6, 9.4, 9.9], "range": [1.6, 1.3, 1.1], "range_without_RPBE": [1.1, 0.9, 0.8]}}, "backward": {"rev-vdW-DF2_zero_point_change_to_the_top_eV": -0.01, "rev-vdW-DF2_prefactor_over_the_top_at_300_°C_per_s": "1.6e+12", "log10_rate_constant_per_s": {"rev-vdW-DF2": [7.9, 8.7, 9.2], "r²SCAN+rVV10": [7.2, 8.1, 8.7], "optB88-vdW": [8.2, 8.9, 9.4], "RPBE": [7.0, 7.9, 8.6], "range": [1.2, 1.0, 0.8], "range_without_RPBE": [1.0, 0.8, 0.7]}}, "from_the_gas": {"about": "Of an ideal gas that is trapped at every collision, and then either leaves or takes this step, on 15 sites a nm².", "collisions_per_site_and_s_at_10_Pa": [7700.0, 7000.0, 6500.0], "log10_chance_per_collision": {"rev-vdW-DF2": [0.0, 0.0, 0.0], "r²SCAN+rVV10": [0.0, 0.0, 0.0], "optB88-vdW": [0.0, 0.0, 0.0], "RPBE": [0.0, 0.0, 0.0], "range": [0.0, 0.0, 0.0], "range_without_RPBE": [0.0, 0.0, 0.0]}}}, "in_rev-vdW-DF2": {"apart": {"Al(N(CH3)2)F2*": "Al to 3 Al; N to 1 Al; F to 1 Al", "Al(N(CH3)2)F*": "Al to 4 Al; N to 1 Al", "F*": "F to 1 Al"}, "along_the_path": {"before": {"eV_against_the_top_on_the_structures_mesh": -0.47, "parting_Al1–F12_Å": 1.87, "bonded": "Al to 3 Al; N to 1 Al; F to 1 Al"}, "top": {"eV_against_the_top_on_the_structures_mesh": 0.0, "parting_Al1–F12_Å": 3.02, "bonded": "Al to 2 Al; N to 1 Al; F to 1 Al"}, "after": {"eV_against_the_top_on_the_structures_mesh": -0.35, "parting_Al1–F12_Å": 4.72, "bonded": "Al to 4 Al; N to 1 Al; F to 1 Al"}}, "at_the_top": {"bonds_to_the_slab_Å": {"Al1–Al(s)": [2.48, 3.06], "N6–Al(s)": [2.02], "F12–Al(s)": [1.72]}, "own_bonds_Å": {"Al1–N6": 1.97, "C2–N6": 1.49, "N6–C7": 1.49, "Al1–F11": 1.67}, "bader_charge_e": -1.62, "bader_charges_e": {"Al1": 1.08, "C2": 0.28, "N6": -1.5, "C7": 0.26, "F11": -0.88, "F12": -0.92}, "work_function_eV": {"clean": 4.22, "with_it": 4.37}, "largest_move_of_a_slab_atom_Å": 0.15, "wavenumbers_cm-1": "58i 78 89 91 117 125 146 190 199 210 239 261 272 341 480 502 515 791 869 1000 1070 1078 1138 1193 1381 1409 1413 1431 1434 1449 2896 2899 2957 2964 2972 2982", "structure_Å": "Al1 0.00 0.00 2.32; C2 0.78 2.70 2.90; H3 0.65 2.46 3.96; H4 -0.19 3.02 2.49; H5 1.49 3.54 2.79; N6 1.27 1.50 2.16; C7 2.55 1.08 2.81; H8 2.91 0.13 2.38; H9 3.32 1.85 2.68; H10 2.39 0.92 3.89; F11 -0.30 -0.16 3.96; F12 2.09 -2.12 1.84; Al(s) 1.36 1.66 0.15; Al(s) -0.35 -0.76 -0.01; Al(s) 2.13 -2.28 0.13"}}, "notes": ["No barrier was sought between the gas and its adsorbed state."], "run_times": ["a search for a fragment's poses with the learned potential PET-MAD (96 atoms): 526 s on 16 vCPUs (Intel Xeon).", "a search for a step's saddles with the learned potential PET-MAD (96 atoms): 1,055 s on 16 vCPUs (AMD EPYC).", "rev-vdW-DF2 search for a saddle and its ends in our DFT code, with the learned potential PET-MAD choosing the steps (96 atoms): 608 s on 16 vCPUs (AMD EPYC).", "rev-vdW-DF2 relaxation of a slab in our DFT code (84 atoms): 53 s on 16 vCPUs (Intel Xeon).", "rev-vdW-DF2 single point on a slab in our DFT code, with a search for lower electronic states, 3 runs (84 to 96 atoms): 25 to 516 s each on 16 vCPUs (AMD EPYC, Intel Xeon).", "r²SCAN+rVV10 single point on a slab in our DFT code, with a search for lower electronic states, 2 runs (84 to 96 atoms): 97 to 214 s each on 16 vCPUs (AMD EPYC, Intel Xeon).", "optB88-vdW single point on a slab in our DFT code, with a search for lower electronic states, 2 runs (84 to 96 atoms): 37 to 110 s each on 16 vCPUs (AMD EPYC, Intel Xeon).", "RPBE single point on a slab in our DFT code, with a search for lower electronic states, 2 runs (84 to 96 atoms): 28 to 58 s each on 16 vCPUs (AMD EPYC, Intel Xeon).", "searches for saddles and their ends with a learned potential, and not DFT (96 atoms): 7 s on one shared H100.", "rev-vdW-DF2 force constants of an adsorbate by finite differences in our DFT code, 2 runs (96 atoms): 471 to 1,260 s each on 16 vCPUs (AMD EPYC, Intel Xeon)."]}